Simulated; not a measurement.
{"material": "amorphous Sb₂₅Te₇₅", "nominal_atomic_percent": {"Sb": 25.0, "Te": 75.0}, "how_its_cells_were_made": "A learned potential (a NEP) cooled 6 melts of about 100 atoms (starting temperature 1200 K) at 0.7 to 2.1 K/ps, under 0.3 GPa, and another, PET-MAD, annealed them. VASP, in r²SCAN+rVV10 without spin, then relaxed each glass's atoms and volume at 0 K. The melts were cooled under a load, which was chosen to bring six trial glasses near their measured densities. So fast a quench leaves more disorder than a real glass has, and the composition may really crystallise or unmix.", "cell": "Number 1 of 6. One cell's values scatter about the glass's.", "atoms_in_the_cell": {"Sb": 24, "Te": 73}, "structure": {"method": "A learned potential's quench, last relaxed in r²SCAN+rVV10 by our DFT code.", "cubic_cell_side_angstrom": 15.049, "positions_angstrom": {"Sb": [[14.99, 5.22, 0.68], [10.74, 7.83, 7.6], [15.0, 11.87, 2.44], [1.33, 11.3, 6.19], [3.79, 10.76, 11.87], [5.1, 11.42, 4.28], [12.88, 3.58, 7.25], [6.0, 10.83, 0.12], [12.86, 2.02, 13.94], [8.3, 4.95, 11.01], [4.25, 12.6, 8.14], [13.3, 6.6, 4.6], [6.54, 7.64, 6.57], [14.56, 2.51, 3.72], [9.84, 4.64, 15.04], [12.03, 10.97, 4.45], [7.86, 8.95, 10.56], [12.27, 9.89, 11.25], [5.7, 3.91, 14.12], [4.97, 14.71, 12.44], [2.72, 7.51, 5.3], [7.15, 2.57, 6.53], [10.67, 12.05, 8.17], [9.17, 12.3, 1.76]], "Te": [[4.14, 4.26, 7.74], [8.86, 1.33, 4.73], [9.36, 3.67, 8.17], [8.56, 9.83, 7.83], [3.61, 8.1, 10.12], [0.34, 2.6, 6.42], [7.82, 12.3, 13.5], [11.37, 14.63, 14.32], [2.65, 0.05, 10.75], [5.89, 12.12, 10.43], [6.89, 3.67, 2.76], [12.75, 14.74, 3.9], [0.04, 9.42, 4.53], [5.13, 0.48, 5.26], [2.32, 6.83, 0.02], [14.68, 14.52, 1.0], [12.22, 3.28, 1.26], [1.8, 12.49, 10.02], [0.82, 14.68, 13.51], [13.86, 11.33, 13.1], [3.72, 2.6, 4.14], [10.9, 3.3, 12.21], [13.36, 7.47, 1.34], [7.9, 2.13, 0.17], [3.96, 9.7, 6.63], [2.52, 12.97, 4.26], [13.69, 14.39, 11.68], [4.02, 1.36, 14.7], [3.84, 0.39, 7.89], [0.06, 3.9, 10.91], [6.33, 2.59, 11.19], [1.11, 9.32, 9.17], [9.89, 0.82, 9.13], [13.94, 1.61, 9.9], [10.57, 12.29, 10.96], [3.62, 3.33, 10.34], [8.98, 5.48, 2.58], [13.28, 5.34, 12.61], [8.81, 1.28, 12.62], [13.04, 13.95, 8.21], [12.74, 10.1, 8.28], [9.44, 12.16, 4.53], [13.67, 6.36, 7.48], [11.74, 4.17, 4.7], [0.63, 9.13, 13.46], [7.02, 9.04, 3.92], [1.82, 1.21, 2.6], [2.32, 6.44, 8.14], [4.87, 5.28, 1.51], [11.39, 7.16, 14.46], [5.41, 8.74, 13.11], [12.31, 10.97, 1.62], [10.82, 8.39, 4.65], [1.87, 2.73, 13.42], [8.78, 5.84, 6.27], [4.43, 9.14, 2.67], [10.18, 7.28, 10.69], [1.81, 10.46, 0.9], [14.62, 7.77, 11.01], [6.38, 13.15, 2.1], [7.08, 13.23, 6.93], [9.55, 10.07, 13.6], [10.39, 0.07, 1.8], [7.11, 0.4, 8.62], [0.86, 5.11, 3.4], [4.97, 5.78, 5.09], [7.64, 6.14, 13.58], [11.15, 0.5, 6.36], [6.32, 6.66, 9.6], [8.45, 9.31, 1.06], [14.72, 13.84, 6.0], [3.74, 12.69, 14.05], [3.13, 5.25, 12.82]]}}, "density": {"method": "The volume that VASP's r²SCAN+rVV10 gave after the learned potential's quench.", "known_error": "It was about 4% under the measured density in 32 chalcogenide glasses and films.", "g_per_cm3": 5.96}, "thermal_conductivity": {"method": "Calculated by the harmonic theory of Allen and Feldman, in r²SCAN+rVV10 without spin, by our plane-wave PAW DFT code. That relaxed the cell's atoms again at its volume, to 0.003 eV/Å, and found its force constants by perturbation theory, at 300 eV and Γ. They were interpolated to 4×4×4 wavevectors. The long-ranged forces of the Born charges are left out in this cell, where the filled and empty levels at that k-point, which may be a defect's, lie within 0.5 eV, and the levels there are smeared by 0.05 eV. A mode's diffusivity sums its couplings to the others by the heat flux, and we gave that sum's delta function a Gaussian's standard deviation of 0.27 meV, which is four spacings of the lower half of the modes. The modes have Bose–Einstein statistics, and the structure is frozen at every temperature. Anharmonicity, the long free paths of sound waves, any electrons' heat and a film's interfaces are left out.", "known_error": "It usually reads low, and it failed its check on changes. For about 35 chalcogenide glasses and films at room temperature, it gave a median of about 0.75 of the measured value, and 0.6 to 1.15 for eight in ten. Most bulk selenides read about 0.7, as did Ge₂Sb₂Te₅, the best-measured film, while one laboratory's films and two Te-rich glasses mostly read high. It followed the changes among bulk Ge–Ga–Se glasses, but among like tellurides it did worse than assuming none. Other temperatures are unchecked, and many such glasses soften or crystallise below 600 K.", "at_300_k_w_per_m_k": 0.169, "along_x_y_and_z_at_300_k_w_per_m_k": [0.179, 0.16, 0.168], "by_temperature_w_per_m_k": {"100 K": 0.158, "150 K": 0.165, "200 K": 0.167, "250 K": 0.169, "300 K": 0.169, "400 K": 0.17, "500 K": 0.17, "600 K": 0.17}}, "notes_on_the_results": {"remarks": ["3 of the 6 melts showed Bragg peaks at first, and ended amorphous only when cooled again, faster."]}, "run_times": ["r²SCAN+rVV10 relaxation, perturbation theory and Allen–Feldman sums in our DFT code (97 atoms): 3,467 s on 16 vCPUs (AMD EPYC)."]}